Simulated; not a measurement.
{"material": "amorphous La₆₃Nb₃₇ oxide", "nominal_atomic_percent": {"La": 21.95, "Nb": 12.89, "O": 65.16}, "how_its_cells_were_made": "The learned potential PET-MAD-S 1.6 cooled 6 melts of about 100 atoms (starting temperature 3900 to 4300 K) at 86 to 94 K/ps, with its pressure corrected to DFT's, to 45% of their starting temperature, and then to 300 K in a few ps. VASP, in r²SCAN+rVV10 without spin, then relaxed each glass's atoms and volume at 0 K. Springs kept the hot anions from pairing. So fast a quench leaves more disorder than a real glass has, and the composition may really crystallise or unmix.", "cell": "Number 6 of 6. One cell's values scatter about the glass's.", "atoms_in_the_cell": {"La": 21, "Nb": 13, "O": 64}, "structure": {"method": "A learned potential's quench, last relaxed in r²SCAN+rVV10 by our DFT code.", "cubic_cell_side_angstrom": 11.281, "positions_angstrom": {"La": [[6.84, 5.24, 5.08], [3.66, 9.66, 0.19], [11.15, 4.57, 9.49], [8.83, 7.57, 3.18], [4.4, 7.48, 3.39], [11.16, 5.34, 5.1], [6.76, 9.98, 5.07], [3.2, 2.99, 8.12], [1.18, 0.3, 9.46], [5.39, 7.58, 8.67], [9.34, 11.27, 2.38], [3.46, 10.25, 6.94], [3.39, 3.94, 3.7], [6.16, 0.05, 8.89], [6.68, 3.87, 8.7], [9.2, 2.1, 5.55], [1.03, 2.03, 1.56], [10.06, 8.62, 10.33], [5.98, 1.5, 2.36], [3.91, 5.16, 0.06], [10.91, 9.66, 5.97]], "Nb": [[3.12, 5.86, 6.61], [8.9, 6.78, 7.42], [3.84, 1.71, 10.97], [6.93, 9.36, 0.67], [6.05, 1.81, 5.81], [0.66, 8.77, 2.47], [9.41, 0.96, 10.14], [1.91, 8.13, 9.13], [2.85, 10.7, 3.61], [9.18, 3.54, 2.26], [1.36, 1.64, 5.55], [0.38, 5.48, 1.37], [8.13, 5.83, 11.05]], "O": [[1.32, 4.29, 2.56], [8.09, 2.21, 1.52], [10.07, 5.33, 7.47], [2.43, 0.41, 0.31], [3.31, 7.14, 10.11], [2.06, 2.52, 10.21], [9.03, 9.71, 4.32], [2.15, 1.51, 3.73], [3.56, 9.46, 9.14], [1.87, 1.13, 7.34], [6.67, 7.62, 4.08], [1.76, 4.98, 7.6], [10.57, 2.16, 9.3], [3.16, 7.59, 7.3], [7.4, 1.09, 4.23], [8.7, 3.99, 4.05], [2.66, 9.08, 2.43], [4.18, 0.05, 2.56], [10.2, 6.21, 0.09], [0.1, 3.09, 5.54], [6.3, 5.81, 10.42], [1.86, 10.86, 5.31], [1.27, 9.49, 7.82], [10.3, 9.02, 1.59], [5.29, 0.52, 0.12], [4.5, 5.12, 7.81], [1.26, 7.17, 1.58], [8.01, 7.83, 0.73], [0.37, 7.1, 9.11], [10.26, 2.09, 3.06], [0.13, 8.1, 4.09], [7.99, 5.08, 1.52], [8.54, 7.06, 9.41], [1.47, 5.03, 11.16], [4.76, 3.24, 10.12], [0.83, 10.68, 2.81], [2.73, 3.05, 5.8], [5.79, 9.45, 7.26], [7.74, 1.66, 9.54], [10.1, 10.82, 9.16], [7.09, 10.43, 2.27], [4.55, 5.71, 5.17], [1.24, 9.22, 10.57], [9.5, 8.54, 7.46], [5.59, 3.06, 4.32], [3.84, 0.79, 9.19], [10.33, 5.68, 2.85], [10.89, 0.62, 5.8], [10.57, 0.79, 0.4], [5.36, 2.16, 7.55], [3.78, 2.74, 1.36], [6.03, 9.31, 10.25], [7.36, 3.38, 6.45], [2.07, 5.96, 4.98], [3.95, 9.46, 4.64], [8.31, 10.57, 11.15], [10.58, 3.72, 0.92], [9.05, 6.64, 5.44], [5.33, 8.57, 1.42], [7.3, 0.55, 6.67], [4.27, 5.55, 2.2], [7.07, 6.21, 7.32], [4.79, 0.52, 5.37], [8.64, 4.39, 10.02]]}}, "density": {"method": "The volume that VASP's r²SCAN+rVV10 gave after the learned potential's quench.", "known_error": "It was 4% from the measured density (root mean square) in 45 oxide glasses and dense films.", "g_per_cm3": 5.96}, "thermal_conductivity": {"method": "Calculated by the harmonic theory of Allen and Feldman, in r²SCAN+rVV10 without spin, by our plane-wave PAW DFT code. That relaxed the cell's atoms again at its volume, to 0.003 eV/Å, and found its force constants by perturbation theory, at 500 eV and Γ. They were interpolated to 4×4×4 wavevectors, with the long-ranged forces of the Born charges. A mode's diffusivity sums its couplings to the others by the heat flux, and we gave that sum's delta function a Gaussian's standard deviation of 0.95 meV, which is four spacings of the lower half of the modes. The modes have Bose–Einstein statistics, and the structure is frozen at every temperature. Anharmonicity, the long free paths of sound waves, any electrons' heat and a film's interfaces are left out.", "known_error": "It usually reads low, and it failed its check on films. For about 55 bulk oxide glasses at room temperature, it gave a median 0.8 of the measured value, and 0.65 to 1.1 for eight in ten. About a quarter of those were measured as diffusivities, which we multiplied by our own heat capacities. For 19 oxide and nitride films the median was 0.8 too, but that range was 0.5 to 1.6, and it predicted the changes between one laboratory's films no better than assuming none. In–Zn and In–Ga–Zn oxides read 0.45 to 0.75, and no oxide of Hf or Zr could be checked. Other temperatures are nearly unchecked, and the cold values can be much lower still, as Si₃N₄'s was at 100 K.", "at_300_k_w_per_m_k": 0.757, "along_x_y_and_z_at_300_k_w_per_m_k": [0.752, 0.774, 0.744], "by_temperature_w_per_m_k": {"100 K": 0.411, "150 K": 0.546, "200 K": 0.642, "250 K": 0.71, "300 K": 0.757, "400 K": 0.815, "500 K": 0.847, "600 K": 0.866}}, "dielectric_response": {"method": "Perturbation theory in r²SCAN+rVV10 by our DFT code, on a shifted 2×2×2 mesh, with the ions' part from the harmonic modes at Γ. One soft mode can dominate that part in a cell.", "known_error": "These weren't themselves checked against measurements. In 356 oxide cells both constants were a median 2% above those of a method in VASP, whose static constant erred by about 25% against measured oxides. That one was 1.6 to 1.8 times too high for five of nine films with much La or Zr, and only 0.4 to 0.6 of the four highest measured constants, those of Nb₂O₅, SrTa₂O₆, LaLuO₃ and a bismuth borate.", "electronic_dielectric_constant": 4.53, "static_dielectric_constant": 29.1, "mean_born_charges_e": {"La": 4.31, "Nb": 5.71, "O": -2.57}}, "run_times": ["r²SCAN+rVV10 relaxation, perturbation theory with a field and Allen–Feldman sums in our DFT code (98 atoms): 599 s on 16 vCPUs (AMD EPYC)."]}